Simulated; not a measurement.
{"fragment": "Mo(N(CH3)2)3", "formula": "MoC6H18N3", "covered_by": "O*, 22 in the cell, or 13.2 a nm²", "face": "Mo(321)", "about": "Part of a network of reactions for the thermal atomic layer deposition of Mo on itself. The slab was cut from the crystal at rev-vdW-DF2's lattice (a = 3.149 Å), and is 8.2 Å thick, with its lowest 45% of atoms held. It has narrow (110) terraces, between close-packed steps. In rev-vdW-DF2's tests of this slab with Cl, CO and an adatom, a finer k-mesh than the energies' moved an energy of adsorption by up to 0.02 eV (0.9%), a wider cell (where the site was the same) by 0.010 eV (0.5%), and more held layers by 0.007 eV (0.4%), where the percentages are of those energies' mean size.", "method": "Plane-wave PAW DFT in our DFT code. rev-vdW-DF2 made the structures and vibrations, from starts that learned potentials proposed, and r²SCAN+rVV10, optB88-vdW and RPBE are single points on those structures. optB88-vdW is close kin to rev-vdW-DF2, so their agreement shows little. RPBE has no dispersion, so it binds large fragments too weakly, to the slab and to each other. A star marks what is adsorbed. Energies are electronic, with no zero-point energy unless they say so. PET-MAD ran with D3 dispersion. The slab is Mo99, with its lowest 45 atoms held, in a cell of 1.67 nm² by 27.5 Å, with a dipole correction. Its k-mesh is 2×2 shifted for structures and 2×2 shifted for energies, which are extrapolated from a Gaussian smearing of 0.2 eV. Each energy had a search for lower electronic states. rev-vdW-DF2's also tested for a magnet, and the other methods have spin only where it found one. In a bond or a structure the slab's atoms are marked (s) and the layer's (l), and z is from the slab's highest atom under the layer alone. Atoms count as bonded within 1.22 times the sum of their covalent radii plus 0.1 Å, and hollows of different stacking aren't told apart. Wavenumbers are with the slab held still, so by the reduced mass the stretch of a bond to one of its atoms is too low, by up to about half where that atom is much the lighter. The layer is held still too, so the stretch of a heavy atom's bond to one of its light atoms can be several times too low. The layer's copies are spectators, and whatever the equation names is added to them. Every structure has that same count, which stay whole on the slab but are arranged anew, and its energy is taken against the layer alone, as its own search arranged it, which needn't be the lowest way. What is added can squeeze the spectators into the rest of a small cell, which can cost more than on a wide face at this coverage. Only a metal atom that is added, bare or in a complex, may bond to spectators, and not if one of its ligands is their like. Any other bond to one counts as another species, and so as another step. Whether such a layer would form, or last at a process's temperature, isn't tested here.", "the_layer_alone_in_rev-vdW-DF2": {"copies_by_their_bonds": {"O to 3 Mo": 9, "O to 4 Mo": 7, "O to 2 Mo": 6}}, "known_errors": ["Against 9 binding energies of H, O and small molecules on Ru, Rh and Ir, derived from measurements, the mean absolute error was 0.33 eV (29% of the mean size) in rev-vdW-DF2, 0.49 (43%) in r²SCAN+rVV10, 0.33 (29%) in optB88-vdW and 0.29 (25%) in RPBE. In rev-vdW-DF2, all of them were too strong. RPBE's error is mostly that of NH₃ and two alkanes, which it binds too weakly or not at all. In rev-vdW-DF2, 7 differences between them of over 0.2 eV (0.61 on average) were 25% off, and 100% had the right sign. So rev-vdW-DF2 missed our pass mark (0.2 eV and 25%, with differences under 50% off and 85% right in sign). Trends between faces are barely tested. No measured case had a halogen, a precursor or a large ligand, or was on Mo or a compound.", "In all 26 whole reactions that were checked against tabulated enthalpies (of metal halides, carbonyls and RuO₄), all four methods put the way from the gaseous precursor to the film too far uphill, by a mean 1.6 to 1.9 eV a molecule (47% to 57% of the mean size). Their spread doesn't show this error, and how it's shared among the steps is unknown.", "That check is of clean faces. Among spectators only two values were checked, water's binding among O on Ru and CO's barrier to burning among O on Rh (with 0.44 of a layer, against the measured 0.5), and the mean absolute error was 0.18 eV (20% of the mean size) in rev-vdW-DF2, 0.33 (37%) in r²SCAN+rVV10, 0.18 (21%) in optB88-vdW and 0.27 (30%) in RPBE. These are too few for a pass.", "A lower arrangement may exist. A fragment that is no step's reactant has seldom had such a start.", "Of 161 random states and tops on covered faces, a search twice as long from another seed found one lower by over 0.1 eV for 29 (18%), by 1.12 eV at most, and only a higher one for 25. It found one for 1 of the 2 that had none.", "In 14 random cases with no spin in the narrower cells, VASP's r²SCAN+rVV10 gave the saddles' heights over their two ends within 0.008 eV of this program's on average (1.0% of their mean size), and 0.04 eV at worst."], "search": "The learned potential PET-MAD relaxed 121 starts, and then 64 changes to the lowest. Some were set aside, as two spectators came within bonding distance (25 starts); it broke up (13 starts). Another learned potential relaxed the lowest again. DFT relaxed 4 of the proposed structures.", "reaction": "Mo(solid) + 6 CH4(g) + 3 NH3(g) → Mo(N(CH3)2)3* + 7.5 H2(g)", "its_energy_eV": {"covered": {"rev-vdW-DF2": 3.08, "r²SCAN+rVV10": 3.56, "optB88-vdW": 2.54, "RPBE": 6.75, "range": "4.21 eV, 106% of their mean size (1.02 eV without RPBE)", "signs": "agree"}, "clean": {"rev-vdW-DF2": 2.61, "r²SCAN+rVV10": 2.93, "optB88-vdW": 2.42, "RPBE": 6.52}}, "rise_from_the_clean_face_eV": {"rev-vdW-DF2": 0.47, "r²SCAN+rVV10": 0.63, "optB88-vdW": 0.12, "RPBE": 0.23, "range": "0.51 eV, 141% of their mean size (0.51 eV without RPBE)", "signs": "agree"}, "in_rev-vdW-DF2": {"bonded": "Mo to 2 Mo; N to 1 Mo; Mo to a spectator's O", "bonded_on_the_clean_face": "Mo to 6 Mo; N to 1 Mo (×3); C to 1 Mo", "bonds_to_the_slab_Å": {"Mo1–Mo(s)": [2.64, 3.05], "N24–Mo(s)": [2.21]}, "own_bonds_Å": {"Mo1–N6": 1.9, "C2–N6": 1.46, "N6–C7": 1.46, "Mo1–N15": 1.95, "C11–N15": 1.46, "N15–C16": 1.46, "Mo1–N24": 2.2, "C20–N24": 1.49, "N24–C25": 1.49}, "bader_charge_e": 0.97, "bader_charges_e": {"Mo1": 1.68, "C2": 0.32, "N6": -1.03, "C7": 0.31, "C11": 0.3, "N15": -1.0, "C16": 0.33, "C20": 0.28, "N24": -1.1, "C25": 0.29}, "work_function_eV": {"the_layer_alone": 6.22, "with_it": 4.22}, "wavenumbers_cm-1": "43 53 56 60 90 102 116 125 137 150 173 178 193 198 205 233 251 263 286 287 298 310 321 336 354 405 431 493 548 580 874 891 921 987 1002 1014 1029 1038 1071 1074 1081 1088 1107 1119 1121 1188 1210 1223 1367 1374 1383 1393 1395 1401 1403 1406 1410 1420 1423 1426 1431 1436 1445 1446 1451 1458 2888 2897 2901 2911 2913 2917 2950 2955 2962 2969 2970 2979 3016 3021 3024 3038 3058 3083", "to_the_nearest_spectators_Å": ["Mo1–O(l) 2.00", "H27–O(l) 2.25", "H4–O(l) 2.61"], "structure_Å": "Mo1 0.00 0.00 2.07; C2 1.60 -2.59 2.30; H3 2.59 -2.68 2.78; H4 1.76 -2.42 1.23; H5 1.05 -3.54 2.42; N6 0.86 -1.48 2.89; C7 0.77 -1.60 4.35; H8 0.12 -0.83 4.77; H9 0.34 -2.59 4.60; H10 1.77 -1.53 4.80; C11 -0.88 2.66 2.64; H12 -1.45 2.37 1.75; H13 -1.58 3.16 3.33; H14 -0.10 3.37 2.32; N15 -0.29 1.49 3.30; C16 0.73 1.89 4.26; H17 1.18 1.02 4.76; H18 1.54 2.45 3.75; H19 0.29 2.54 5.03; C20 -2.27 -1.90 2.76; H21 -3.30 -2.27 2.64; H22 -1.58 -2.69 2.45; H23 -2.13 -1.66 3.83; N24 -2.09 -0.68 1.94; C25 -3.14 0.28 2.35; H26 -4.13 -0.19 2.20; H27 -3.12 1.20 1.77; H28 -3.03 0.51 3.42; Mo(s) -1.76 -0.92 -0.23; Mo(s) 0.49 0.46 -0.48; O(l) 1.36 1.19 1.22; O(l) -2.86 0.88 -0.45; O(l) 3.59 -3.09 -0.51"}, "run_times": ["a search for a fragment's layers with the learned potential PET-MAD (139 atoms): 3,742 s on 16 vCPUs (AMD EPYC).", "anneals by molecular dynamics, and relaxations with a learned potential, and not DFT (121 atoms): 157 s on one shared H100.", "relaxations with a learned potential, and not DFT, 2 runs (121 to 149 atoms): 2 to 4 s each on one shared H100.", "rev-vdW-DF2 relaxation of a slab in our DFT code, 8 runs (121 to 149 atoms): 163 to 5,685 s each on 16 vCPUs (AMD EPYC, Intel Xeon).", "rev-vdW-DF2 single point on a slab in our DFT code, with a search for lower electronic states, 4 runs (121 to 149 atoms): 74 to 1,439 s each on 16 vCPUs (AMD EPYC, Intel Xeon).", "a search for a fragment's poses with the learned potential PET-MAD (127 atoms): 1,662 s on 16 vCPUs (Intel Xeon).", "a search for a fragment's poses among spectators with the learned potential PET-MAD (149 atoms): 1,608 s on 16 vCPUs (Intel Xeon).", "r²SCAN+rVV10 single point on a slab in our DFT code, with a search for lower electronic states, 2 runs (121 to 149 atoms): 249 to 398 s each on 16 vCPUs (AMD EPYC).", "optB88-vdW single point on a slab in our DFT code, with a search for lower electronic states, 2 runs (121 to 149 atoms): 291 to 315 s each on 16 vCPUs (Intel Xeon).", "RPBE single point on a slab in our DFT code, with a search for lower electronic states, 2 runs (121 to 149 atoms): 77 to 84 s each on 16 vCPUs (AMD EPYC, Intel Xeon).", "rev-vdW-DF2 force constants of an adsorbate by finite differences in our DFT code, 5 runs (149 atoms): 1,598 to 2,802 s each on 16 vCPUs (AMD EPYC, Intel Xeon)."]}